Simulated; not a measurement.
{"formula": "BaLuCuS3", "space_group": "Cmcm", "property": "electric field gradients and quadrupole couplings", "method": {"name": "r²SCAN", "program": "dft", "known_error": "In our tests on 74 crystals, 83 quadrupole couplings of various elements lay typically 10% from the measured ones, and within 25% four times in five, though small ones can be far off."}, "notes": ["The gradients are for atoms at rest. Vzz is the tensor's principal value of largest size. A coupling is the size of eQVzz/h, for the isotope's tabulated quadrupole moment Q (Stone, IAEA, INDC(NDS)-0833, 2021). A site's number counts its element's sites in the structure's order.", "Spin–orbit coupling is left out, which can move the gradients at and beside Lu. In our tests it moved some heavy elements' by next to nothing, and Bi's in Bi₂Se₃ by over half.", "The remaining notes are on the crystal's structure and ground state.", "r²SCAN puts Cu's and Ag's filled d levels too high, so such a compound's gap is typically 0.6 to 1.1 eV too narrow, and can close."], "caution": "Some of these results are doubtful; see the notes after them.", "values": {"sites": {"Ba": {"Vzz_1e21_V_per_m2": -3.18, "asymmetry": 0.59, "isotope": "137Ba", "quadrupole_coupling_size_MHz": 18.2, "highest_NQR_line_MHz": 9.59}, "Lu": {"Vzz_1e21_V_per_m2": 3.45, "asymmetry": 0.2, "isotope": "175Lu", "quadrupole_coupling_size_MHz": 291, "highest_NQR_line_MHz": 62.2}, "Cu": {"Vzz_1e21_V_per_m2": -1.3, "asymmetry": 0.61, "Vzz_axis": "along c", "isotope": "63Cu", "quadrupole_coupling_size_MHz": 6.94, "highest_NQR_line_MHz": 3.68}, "S1": {"Vzz_1e21_V_per_m2": 3.59, "asymmetry": 0.87, "isotope": "33S", "quadrupole_coupling_size_MHz": 6.03, "highest_NQR_line_MHz": 3.37}, "S2": {"Vzz_1e21_V_per_m2": 3.75, "asymmetry": 0.19, "isotope": "33S", "quadrupole_coupling_size_MHz": 6.29, "highest_NQR_line_MHz": 3.16}}}, "structure": {"cell": {"a": 3.96, "b": 13.504, "c": 10.054}, "sites": [["Ba", "4c", 0, 0.2563, 0.25], ["Lu", "4a", 0, 0, 0], ["Cu", "4c", 0, 0.5328, 0.25], ["S", "4c", 0, 0.9359, 0.25], ["S", "8f", 0, 0.3703, 0.5597]], "relaxed_in": "r²SCAN", "starting_structure": "a calculated one, made by putting other elements into a structure from the Materials Project or the Crystallography Open Database and relaxing it with the learned potential PET-OMat"}, "ground_state": {"method": "r²SCAN", "program": "dft", "energy_above_hull_meV_per_atom": 0, "magnetic_order": "none"}, "notes_on_the_results": {"notes": ["By Löwdin's projections, Cu's d orbitals hold 9.77 electrons, and dxy + dx²−y² − (dxz + dyz)/2 − dz² is +0.02, with z along the axis of Vzz. These counts move charge from anions to cations, so they compare only between sites with like neighbours, and to about 0.03 electron. A positive imbalance makes Vzz more positive, but uneven p orbitals, which aren't counted, often outweigh it.", "Where the asymmetry is near 1, Vzz's sign and axis say little."]}, "run_times": {"this_property": ["r²SCAN single point with electric field gradients (12 atoms, 180 k-points): 40 s on 4 vCPUs (Intel Xeon).", "r²SCAN single point (12 atoms, 180 k-points): 55 s on 4 vCPUs (Intel Xeon).", "Together these used 6.3 vCPU-minutes."]}}